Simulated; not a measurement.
{"material": "amorphous Nb₀.₉Dy₀.₁O₁.₇₅N₀.₄₄ on 4H-SiC", "family": "amorphous insulators on GaN and silicon carbide", "design": {"channel": "4H-SiC", "host": "Nb", "guest": "Dy", "share": 0.1, "nitrogen": 0.2}, "what": "one periodic stack of amorphous Nb₀.₉Dy₀.₁O₁.₇₅N₀.₄₄ and 4H-SiC(0001), with two interfaces", "formula": "Dy3Nb27C120H24N16O60Si120", "method": "Quenched from the melt with the learned potential PET-MAD, and partly relaxed in r²SCAN (our DFT code) with the channel's inner planes held. The barriers use this stack's line-up, HSE06 edges for the channel, and dielectric-dependent PBE0 edges for the vibrating glass. The channel is two mirrored halves, whose backs are capped with hydrogen and face each other across a gap.", "check_against_measurements": {"summary": "Barriers for holes were compared with 18 photoemission values from three groups, mostly of simple oxides on GaN. A change of insulator within one group's values was 0.63 eV off, against 1.03 eV for predicting no change, but among the metal oxides alone it was hardly better than predicting no change. Barriers for electrons failed the same check (1.6 eV off, no better than no change), and oxynitrides, the interface's own dipole and the other properties are unchecked.", "properties": {"barrier for holes": {"bar": "missed, with an error in a change of 0.63 eV, where 0.5 was allowed and predicting no change gives 1.03", "least_change_taken_as_resolved": "0.65 eV"}}, "failed": {"barrier for electrons": "an error in a change of 1.63 eV, against a bar of 0.50 and 1.60 for predicting no change"}}, "known_limit": "Against 12 measured cases on GaN and SiC, ten of this method's conduction edges were within about 0.8 eV, as often high as low. MgO's was about 3 eV too low, and that of an oxide of Al and Ti 1.5 eV too high. So a change in the barrier for electrons between insulators was no better than predicting none. Where our DFT code holds a lanthanide's 4f shell in the core, it uses pslibrary's PAW files with an added f projector. That projector was set by agreement with VASP, so a repeat in VASP isn't wholly independent.", "caveats": ["The learned potential treated Dy as Y. DFT has Dy with its 4f shell in the core, so the edges leave out any 4f levels.", "By our own rule, a cell is partly crystallised if its cations' strongest Bragg peak is over half a perfect crystal's. Glassy ones have 0.15 to 0.4 of it, and some lie between.", "The hybrid's gaps of these glasses can miss those of real films by about 2 eV either way. Silica's is 9.9 eV against a measured 8.9 (Afanas'ev and Stesmans, 2000), and MgO's barriers on GaN are 2.3 eV for holes and 0.1 for electrons, against a measured 1.2 and 2.8 (Supardan and colleagues, 2019)."], "quench_ps": 14.1, "partly_crystallised": false, "strongest_bragg_peak_of_the_cations": 0.306, "barriers_ev": {"electrons": -0.738, "holes": 1.379}, "r2scan_gap_at_one_k_point_ev": 1.457, "largest_force_left_ev_angstrom": 0.366, "structure_from_learned_potential": {"lattice_angstrom": [[9.228, 5.328, 0.0], [-9.228, 5.328, 0.0], [0.0, 0.0, 48.492]], "sites_fractional": [["Si", 1.0, 0.5042, 0.5654], ["Si", 0.1641, 0.8378, 0.5655], ["Si", 0.9977, 0.0007, 0.5635], ["Si", 0.1648, 0.3311, 0.5647], ["Si", 0.3358, 0.667, 0.5662], ["Si", 0.3368, 0.1696, 0.5647], ["Si", 0.4965, 0.4949, 0.5645], ["Si", 0.663, 0.8304, 0.5658], ["Si", 0.4949, 0.9961, 0.567], ["Si", 0.6718, 0.3425, 0.5675], ["Si", 0.8309, 0.6677, 0.5635], ["Si", 0.8307, 0.1661, 0.5661], ["C", 0.168, 0.6696, 0.5532], ["C", 0.3326, 0.0009, 0.5523], ["C", 0.1668, 0.1667, 0.5516], ["C", 0.3305, 0.4987, 0.5521], ["C", 0.4996, 0.8339, 0.5522], ["C", 0.5038, 0.334, 0.5519], ["C", 0.6633, 0.6649, 0.5518], ["C", 0.8298, 0.9997, 0.5524], ["C", 0.664, 0.1683, 0.5547], ["C", 0.835, 0.5025, 0.5516], ["C", 0.9982, 0.8344, 0.5515], ["C", 0.9983, 0.3346, 0.5533], ["Si", 0.1671, 0.6674, 0.5138], ["Si", 0.3334, 1.0, 0.5135], ["Si", 0.167, 0.1668, 0.513], ["Si", 0.3328, 0.5, 0.5133], ["Si", 0.4998, 0.8335, 0.5136], ["Si", 0.5013, 0.3335, 0.5133], ["Si", 0.6657, 0.6663, 0.5131], ["Si", 0.8321, 0.9998, 0.5134], ["Si", 0.6656, 0.1669, 0.5144], ["Si", 0.8333, 0.5, 0.5131], ["Si", 0.0001, 0.8335, 0.5128], ["Si", 0.9996, 0.3337, 0.5137], ["C", 0.1667, 0.5, 0.5003], ["C", 0.3333, 0.8333, 0.5003], ["C", 0.1667, 1.0, 0.5003], ["C", 0.3333, 0.3333, 0.5003], ["C", 0.5, 0.6667, 0.5003], ["C", 0.5, 0.1667, 0.5003], ["C", 0.6667, 0.5, 0.5003], ["C", 0.8333, 0.8333, 0.5003], ["C", 0.6667, 1.0, 0.5003], ["C", 0.8333, 0.3333, 0.5003], ["C", 0.0, 0.6667, 0.5003], ["C", 0.0, 0.1667, 0.5003], ["Si", 0.1667, 0.5, 0.4613], ["Si", 0.3333, 0.8333, 0.4613], ["Si", 0.1667, 1.0, 0.4613], ["Si", 0.3333, 0.3333, 0.4613], ["Si", 0.5, 0.6667, 0.4613], ["Si", 0.5, 0.1667, 0.4613], ["Si", 0.6667, 0.5, 0.4613], ["Si", 0.8333, 0.8333, 0.4613], ["Si", 0.6667, 1.0, 0.4613], ["Si", 0.8333, 0.3333, 0.4613], ["Si", 0.0, 0.6667, 0.4613], ["Si", 0.0, 0.1667, 0.4613], ["C", 0.1667, 0.6667, 0.4483], ["C", 0.3333, 0.0, 0.4483], ["C", 0.1667, 0.1667, 0.4483], ["C", 0.3333, 0.5, 0.4483], ["C", 0.5, 0.8333, 0.4483], ["C", 0.5, 0.3333, 0.4483], ["C", 0.6667, 0.6667, 0.4483], ["C", 0.8333, 0.0, 0.4483], ["C", 0.6667, 0.1667, 0.4483], ["C", 0.8333, 0.5, 0.4483], ["C", 0.0, 0.8333, 0.4483], ["C", 0.0, 0.3333, 0.4483], ["Si", 0.1667, 0.6667, 0.4094], ["Si", 0.3333, 0.0, 0.4094], ["Si", 0.1667, 0.1667, 0.4094], ["Si", 0.3333, 0.5, 0.4094], ["Si", 0.5, 0.8333, 0.4094], ["Si", 0.5, 0.3333, 0.4094], ["Si", 0.6667, 0.6667, 0.4094], ["Si", 0.8333, 0.0, 0.4094], ["Si", 0.6667, 0.1667, 0.4094], ["Si", 0.8333, 0.5, 0.4094], ["Si", 0.0, 0.8333, 0.4094], ["Si", 0.0, 0.3333, 0.4094], ["C", 1.0, 0.5, 0.3965], ["C", 0.1667, 0.8333, 0.3965], ["C", 0.0, 0.0, 0.3965], ["C", 0.1667, 0.3333, 0.3965], ["C", 0.3333, 0.6667, 0.3965], ["C", 0.3333, 0.1667, 0.3965], ["C", 0.5, 0.5, 0.3965], ["C", 0.6667, 0.8333, 0.3965], ["C", 0.5, 1.0, 0.3965], ["C", 0.6667, 0.3333, 0.3965], ["C", 0.8333, 0.6667, 0.3965], ["C", 0.8333, 0.1667, 0.3965], ["Si", 1.0, 0.5, 0.3574], ["Si", 0.1667, 0.8333, 0.3574], ["Si", 0.0, 0.0, 0.3574], ["Si", 0.1667, 0.3333, 0.3574], ["Si", 0.3333, 0.6667, 0.3574], ["Si", 0.3333, 0.1667, 0.3574], ["Si", 0.5, 0.5, 0.3574], ["Si", 0.6667, 0.8333, 0.3574], ["Si", 0.5, 1.0, 0.3574], ["Si", 0.6667, 0.3333, 0.3574], ["Si", 0.8333, 0.6667, 0.3574], ["Si", 0.8333, 0.1667, 0.3574], ["C", 0.1667, 0.6667, 0.3444], ["C", 0.3333, 0.0, 0.3444], ["C", 0.1667, 0.1667, 0.3444], ["C", 0.3333, 0.5, 0.3444], ["C", 0.5, 0.8333, 0.3444], ["C", 0.5, 0.3333, 0.3444], ["C", 0.6667, 0.6667, 0.3444], ["C", 0.8333, 0.0, 0.3444], ["C", 0.6667, 0.1667, 0.3444], ["C", 0.8333, 0.5, 0.3444], ["C", 0.0, 0.8333, 0.3444], ["C", 0.0, 0.3333, 0.3444], ["H", 0.1667, 0.6667, 0.3224], ["H", 0.3333, 0.0, 0.3224], ["H", 0.1667, 0.1667, 0.3224], ["H", 0.3333, 0.5, 0.3224], ["H", 0.5, 0.8333, 0.3224], ["H", 0.5, 0.3333, 0.3224], ["H", 0.6667, 0.6667, 0.3224], ["H", 0.8333, 0.0, 0.3224], ["H", 0.6667, 0.1667, 0.3224], ["H", 0.8333, 0.5, 0.3224], ["H", 0.0, 0.8333, 0.3224], ["H", 0.0, 0.3333, 0.3224], ["Si", 0.0047, 0.5052, 0.9984], ["Si", 0.1679, 0.8371, 0.9994], ["Si", 0.0039, 0.0036, 0.0002], ["Si", 0.1714, 0.3385, 0.999], ["Si", 0.3365, 0.671, 0.0014], ["Si", 0.3334, 0.1682, 0.0002], ["Si", 0.5064, 0.5107, 0.0001], ["Si", 0.6721, 0.8396, 0.0018], ["Si", 0.5013, 0.0031, 0.0009], ["Si", 0.6656, 0.336, 0.9988], ["Si", 0.8385, 0.6698, 0.0001], ["Si", 0.8361, 0.1716, 0.0001], ["C", 0.1688, 0.6705, 0.0127], ["C", 0.3342, 0.0022, 0.013], ["C", 0.1688, 0.1713, 0.013], ["C", 0.3368, 0.5042, 0.0131], ["C", 0.5022, 0.8365, 0.0136], ["C", 0.5005, 0.3384, 0.0121], ["C", 0.6728, 0.6719, 0.0134], ["C", 0.8384, 0.0063, 0.013], ["C", 0.6685, 0.1703, 0.0133], ["C", 0.836, 0.5009, 0.0121], ["C", 0.0024, 0.8366, 0.0133], ["C", 0.004, 0.3383, 0.0118], ["Si", 0.1665, 0.6672, 0.0518], ["Si", 0.3332, 0.0002, 0.0519], ["Si", 0.167, 0.1677, 0.0518], ["Si", 0.3337, 0.5002, 0.052], ["Si", 0.5001, 0.8338, 0.0523], ["Si", 0.5001, 0.3342, 0.0515], ["Si", 0.6678, 0.6672, 0.0522], ["Si", 0.8345, 0.0014, 0.052], ["Si", 0.6671, 0.1676, 0.0519], ["Si", 0.8339, 0.4997, 0.0514], ["Si", 0.0004, 0.8338, 0.0519], ["Si", 0.0007, 0.3345, 0.0514], ["C", 0.1667, 0.5, 0.0648], ["C", 0.3333, 0.8333, 0.0648], ["C", 0.1667, 1.0, 0.0648], ["C", 0.3333, 0.3333, 0.0648], ["C", 0.5, 0.6667, 0.0648], ["C", 0.5, 0.1667, 0.0648], ["C", 0.6667, 0.5, 0.0648], ["C", 0.8333, 0.8333, 0.0648], ["C", 0.6667, 1.0, 0.0648], ["C", 0.8333, 0.3333, 0.0648], ["C", 0.0, 0.6667, 0.0648], ["C", 0.0, 0.1667, 0.0648], ["Si", 0.1667, 0.5, 0.1038], ["Si", 0.3333, 0.8333, 0.1038], ["Si", 0.1667, 1.0, 0.1038], ["Si", 0.3333, 0.3333, 0.1038], ["Si", 0.5, 0.6667, 0.1038], ["Si", 0.5, 0.1667, 0.1038], ["Si", 0.6667, 0.5, 0.1038], ["Si", 0.8333, 0.8333, 0.1038], ["Si", 0.6667, 1.0, 0.1038], ["Si", 0.8333, 0.3333, 0.1038], ["Si", 0.0, 0.6667, 0.1038], ["Si", 0.0, 0.1667, 0.1038], ["C", 0.1667, 0.6667, 0.1169], ["C", 0.3333, 0.0, 0.1169], ["C", 0.1667, 0.1667, 0.1169], ["C", 0.3333, 0.5, 0.1169], ["C", 0.5, 0.8333, 0.1169], ["C", 0.5, 0.3333, 0.1169], ["C", 0.6667, 0.6667, 0.1169], ["C", 0.8333, 0.0, 0.1169], ["C", 0.6667, 0.1667, 0.1169], ["C", 0.8333, 0.5, 0.1169], ["C", 0.0, 0.8333, 0.1169], ["C", 0.0, 0.3333, 0.1169], ["Si", 0.1667, 0.6667, 0.1558], ["Si", 0.3333, 0.0, 0.1558], ["Si", 0.1667, 0.1667, 0.1558], ["Si", 0.3333, 0.5, 0.1558], ["Si", 0.5, 0.8333, 0.1558], ["Si", 0.5, 0.3333, 0.1558], ["Si", 0.6667, 0.6667, 0.1558], ["Si", 0.8333, 0.0, 0.1558], ["Si", 0.6667, 0.1667, 0.1558], ["Si", 0.8333, 0.5, 0.1558], ["Si", 0.0, 0.8333, 0.1558], ["Si", 0.0, 0.3333, 0.1558], ["C", 1.0, 0.5, 0.1686], ["C", 0.1667, 0.8333, 0.1686], ["C", 0.0, 0.0, 0.1686], ["C", 0.1667, 0.3333, 0.1686], ["C", 0.3333, 0.6667, 0.1686], ["C", 0.3333, 0.1667, 0.1686], ["C", 0.5, 0.5, 0.1686], ["C", 0.6667, 0.8333, 0.1686], ["C", 0.5, 1.0, 0.1686], ["C", 0.6667, 0.3333, 0.1686], ["C", 0.8333, 0.6667, 0.1686], ["C", 0.8333, 0.1667, 0.1686], ["Si", 1.0, 0.5, 0.2077], ["Si", 0.1667, 0.8333, 0.2077], ["Si", 0.0, 0.0, 0.2077], ["Si", 0.1667, 0.3333, 0.2077], ["Si", 0.3333, 0.6667, 0.2077], ["Si", 0.3333, 0.1667, 0.2077], ["Si", 0.5, 0.5, 0.2077], ["Si", 0.6667, 0.8333, 0.2077], ["Si", 0.5, 1.0, 0.2077], ["Si", 0.6667, 0.3333, 0.2077], ["Si", 0.8333, 0.6667, 0.2077], ["Si", 0.8333, 0.1667, 0.2077], ["C", 0.1667, 0.6667, 0.2207], ["C", 0.3333, 0.0, 0.2207], ["C", 0.1667, 0.1667, 0.2207], ["C", 0.3333, 0.5, 0.2207], ["C", 0.5, 0.8333, 0.2207], ["C", 0.5, 0.3333, 0.2207], ["C", 0.6667, 0.6667, 0.2207], ["C", 0.8333, 0.0, 0.2207], ["C", 0.6667, 0.1667, 0.2207], ["C", 0.8333, 0.5, 0.2207], ["C", 0.0, 0.8333, 0.2207], ["C", 0.0, 0.3333, 0.2207], ["H", 0.1667, 0.6667, 0.2428], ["H", 0.3333, 0.0, 0.2428], ["H", 0.1667, 0.1667, 0.2428], ["H", 0.3333, 0.5, 0.2428], ["H", 0.5, 0.8333, 0.2428], ["H", 0.5, 0.3333, 0.2428], ["H", 0.6667, 0.6667, 0.2428], ["H", 0.8333, 0.0, 0.2428], ["H", 0.6667, 0.1667, 0.2428], ["H", 0.8333, 0.5, 0.2428], ["H", 0.0, 0.8333, 0.2428], ["H", 0.0, 0.3333, 0.2428], ["N", 0.5476, 0.9664, 0.7099], ["O", 0.0253, 0.5245, 0.9639], ["O", 0.9435, 0.4451, 0.8696], ["O", 0.8505, 0.5298, 0.9146], ["Nb", 0.512, 0.9782, 0.672], ["Dy", 0.7139, 0.0668, 0.7951], ["O", 0.0192, 0.0071, 0.9666], ["Nb", 0.3884, 0.2536, 0.8461], ["O", 0.1992, 0.1696, 0.9192], ["O", 0.944, 0.9383, 0.8313], ["N", 0.7047, 0.0383, 0.6596], ["Nb", 0.296, 0.812, 0.6206], ["O", 0.6956, 0.4024, 0.8348], ["O", 0.0038, 0.2681, 0.6515], ["N", 0.376, 0.5413, 0.9183], ["O", 0.8331, 0.1621, 0.5998], ["O", 0.1844, 0.1604, 0.8438], ["O", 0.4421, 0.4427, 0.8528], ["O", 0.6628, 0.6743, 0.6471], ["O", 0.3462, 0.1872, 0.5979], ["Nb", 0.2815, 0.5782, 0.667], ["Nb", 0.6994, 0.3436, 0.6887], ["O", 0.5166, 0.9352, 0.8206], ["O", 0.4359, 0.2193, 0.8095], ["O", 0.7917, 0.4437, 0.6568], ["O", 0.5065, 0.8568, 0.9228], ["Nb", 0.4067, 0.496, 0.7829], ["N", 0.6775, 0.7234, 0.9138], ["O", 0.3488, 0.8368, 0.8706], ["O", 0.6781, 0.1924, 0.9109], ["Dy", 0.7114, 0.3624, 0.8819], ["O", 0.6519, 0.8098, 0.5992], ["O", 0.9925, 0.5169, 0.5999], ["Dy", 0.4054, 0.3484, 0.9369], ["O", 0.8525, 0.664, 0.9665], ["N", 0.1605, 0.85, 0.6014], ["N", 0.3502, 0.4595, 0.6476], ["N", 0.4766, 0.7706, 0.6607], ["O", 0.7382, 0.6411, 0.8635], ["Nb", 0.6636, 0.1706, 0.9483], ["O", 0.4683, 0.9706, 0.6002], ["Nb", 0.873, 0.1119, 0.6353], ["O", 0.7788, 0.0699, 0.7529], ["N", 0.4767, 0.4792, 0.5997], ["O", 0.9918, 0.9977, 0.5973], ["O", 0.3204, 0.1588, 0.9665], ["O", 0.5169, 0.5363, 0.9664], ["O", 0.4282, 0.6422, 0.8067], ["O", 0.7012, 0.2607, 0.7827], ["O", 0.2294, 0.5385, 0.7011], ["O", 0.3246, 0.0031, 0.9208], ["Nb", 0.9754, 0.6584, 0.9381], ["O", 0.5316, 0.7309, 0.8629], ["O", 0.4722, 0.1902, 0.8697], ["Nb", 0.076, 0.1426, 0.8106], ["O", 0.5386, 0.1851, 0.6763], ["O", 0.1599, 0.3119, 0.5987], ["Nb", 0.0479, 0.9253, 0.6283], ["N", 0.0541, 0.7576, 0.8587], ["Nb", 0.9007, 0.7546, 0.8409], ["Nb", 0.7497, 0.0695, 0.7162], ["O", 0.507, 0.0055, 0.9672], ["Nb", 0.8664, 0.5498, 0.6221], ["O", 0.8277, 0.1748, 0.9661], ["Nb", 0.5526, 0.7162, 0.9397], ["Nb", 0.5676, 0.5922, 0.8849], ["O", 0.806, 0.2731, 0.7062], ["O", 0.8344, 0.6714, 0.5974], ["Nb", 0.3428, 0.8513, 0.9084], ["O", 0.3338, 0.9293, 0.6526], ["N", 0.1909, 0.368, 0.9636], ["Nb", 0.6272, 0.36, 0.7997], ["O", 0.1748, 0.6412, 0.6457], ["O", 0.965, 0.7267, 0.6435], ["O", 0.2149, 0.6135, 0.8401], ["O", 0.0217, 0.837, 0.9206], ["O", 0.2349, 0.3171, 0.7934], ["N", 0.795, 0.7335, 0.7457], ["O", 0.0328, 0.0137, 0.7798], ["Nb", 0.6851, 0.8216, 0.6707], ["O", 0.8755, 0.6875, 0.8034], ["Nb", 0.6193, 0.5886, 0.7332], ["Nb", 0.4211, 0.7585, 0.8373], ["O", 0.8184, 0.9551, 0.7008], ["Nb", 0.857, 0.8267, 0.78], ["Nb", 0.5012, 0.6365, 0.6206], ["O", 0.7171, 0.8565, 0.7929], ["Nb", 0.2182, 0.5209, 0.9412], ["O", 0.5556, 0.4251, 0.9018], ["O", 0.9324, 0.1824, 0.8139], ["O", 0.7028, 0.3833, 0.6007], ["O", 0.61, 0.6809, 0.7012], ["O", 0.3413, 0.6715, 0.9668], ["O", 0.6486, 0.443, 0.715], ["Nb", 0.1545, 0.0118, 0.9395], ["O", 0.1584, 0.8377, 0.9658], ["N", 0.3501, 0.6743, 0.6017], ["N", 0.1811, 0.1042, 0.643], ["N", 0.1633, 0.6605, 0.9134], ["Nb", 0.1043, 0.6212, 0.87], ["N", 0.6497, 0.3226, 0.9634], ["O", 0.8781, 0.936, 0.6468], ["Nb", 0.2853, 0.2907, 0.6235], ["N", 0.5802, 0.4898, 0.778], ["O", 0.6729, 0.8406, 0.9685], ["O", 0.429, 0.5647, 0.7472]]}, "structure_after_r2scan": {"lattice_angstrom": [[9.228, 5.328, 0.0], [-9.228, 5.328, 0.0], [0.0, 0.0, 48.492]], "sites_fractional": [["Si", 0.999, 0.5018, 0.5645], ["Si", 0.1637, 0.8353, 0.5653], ["Si", 0.9961, 0.001, 0.5643], ["Si", 0.1636, 0.3317, 0.5641], ["Si", 0.3358, 0.665, 0.5656], ["Si", 0.3315, 0.1715, 0.5658], ["Si", 0.4986, 0.4971, 0.5625], ["Si", 0.6635, 0.8311, 0.5662], ["Si", 0.4935, 0.9951, 0.5667], ["Si", 0.6688, 0.3396, 0.5663], ["Si", 0.8314, 0.6675, 0.5637], ["Si", 0.8294, 0.1648, 0.5652], ["C", 0.1676, 0.6679, 0.553], ["C", 0.3313, 0.0026, 0.5531], ["C", 0.1638, 0.1656, 0.5517], ["C", 0.3304, 0.4979, 0.5514], ["C", 0.4997, 0.8336, 0.5523], ["C", 0.5005, 0.3313, 0.5518], ["C", 0.6659, 0.6675, 0.5515], ["C", 0.8294, 0.9989, 0.5523], ["C", 0.6625, 0.1667, 0.5543], ["C", 0.8337, 0.5018, 0.5514], ["C", 0.9981, 0.835, 0.552], ["C", 0.9966, 0.3334, 0.5526], ["Si", 0.1672, 0.667, 0.5136], ["Si", 0.3331, 0.0007, 0.5138], ["Si", 0.1663, 0.1662, 0.5131], ["Si", 0.3326, 0.4999, 0.5129], ["Si", 0.5001, 0.8334, 0.5136], ["Si", 0.5003, 0.3322, 0.5132], ["Si", 0.6667, 0.6673, 0.513], ["Si", 0.8321, 0.9993, 0.5133], ["Si", 0.6652, 0.1664, 0.5141], ["Si", 0.8331, 0.5, 0.513], ["Si", 0.0, 0.8338, 0.5131], ["Si", 0.9992, 0.3333, 0.5133], ["C", 0.1667, 0.5, 0.5003], ["C", 0.3333, 0.8333, 0.5003], ["C", 0.1667, 1.0, 0.5003], ["C", 0.3333, 0.3333, 0.5003], ["C", 0.5, 0.6667, 0.5003], ["C", 0.5, 0.1667, 0.5003], ["C", 0.6667, 0.5, 0.5003], ["C", 0.8333, 0.8333, 0.5003], ["C", 0.6667, 1.0, 0.5003], ["C", 0.8333, 0.3333, 0.5003], ["C", 0.0, 0.6667, 0.5003], ["C", 0.0, 0.1667, 0.5003], ["Si", 0.1667, 0.5, 0.4613], ["Si", 0.3333, 0.8333, 0.4613], ["Si", 0.1667, 1.0, 0.4613], ["Si", 0.3333, 0.3333, 0.4613], ["Si", 0.5, 0.6667, 0.4613], ["Si", 0.5, 0.1667, 0.4613], ["Si", 0.6667, 0.5, 0.4613], ["Si", 0.8333, 0.8333, 0.4613], ["Si", 0.6667, 1.0, 0.4613], ["Si", 0.8333, 0.3333, 0.4613], ["Si", 0.0, 0.6667, 0.4613], ["Si", 0.0, 0.1667, 0.4613], ["C", 0.1667, 0.6667, 0.4483], ["C", 0.3333, 0.0, 0.4483], ["C", 0.1667, 0.1667, 0.4483], ["C", 0.3333, 0.5, 0.4483], ["C", 0.5, 0.8333, 0.4483], ["C", 0.5, 0.3333, 0.4483], ["C", 0.6667, 0.6667, 0.4483], ["C", 0.8333, 0.0, 0.4483], ["C", 0.6667, 0.1667, 0.4483], ["C", 0.8333, 0.5, 0.4483], ["C", 0.0, 0.8333, 0.4483], ["C", 0.0, 0.3333, 0.4483], ["Si", 0.1667, 0.6667, 0.4094], ["Si", 0.3333, 0.0, 0.4094], ["Si", 0.1667, 0.1667, 0.4094], ["Si", 0.3333, 0.5, 0.4094], ["Si", 0.5, 0.8333, 0.4094], ["Si", 0.5, 0.3333, 0.4094], ["Si", 0.6667, 0.6667, 0.4094], ["Si", 0.8333, 0.0, 0.4094], ["Si", 0.6667, 0.1667, 0.4094], ["Si", 0.8333, 0.5, 0.4094], ["Si", 0.0, 0.8333, 0.4094], ["Si", 0.0, 0.3333, 0.4094], ["C", 1.0, 0.5, 0.3965], ["C", 0.1667, 0.8333, 0.3965], ["C", 0.0, 0.0, 0.3965], ["C", 0.1667, 0.3333, 0.3965], ["C", 0.3333, 0.6667, 0.3965], ["C", 0.3333, 0.1667, 0.3965], ["C", 0.5, 0.5, 0.3965], ["C", 0.6667, 0.8333, 0.3965], ["C", 0.5, 1.0, 0.3965], ["C", 0.6667, 0.3333, 0.3965], ["C", 0.8333, 0.6667, 0.3965], ["C", 0.8333, 0.1667, 0.3965], ["Si", 1.0, 0.5, 0.3574], ["Si", 0.1667, 0.8333, 0.3574], ["Si", 0.0, 0.0, 0.3574], ["Si", 0.1667, 0.3333, 0.3574], ["Si", 0.3333, 0.6667, 0.3574], ["Si", 0.3333, 0.1667, 0.3574], ["Si", 0.5, 0.5, 0.3574], ["Si", 0.6667, 0.8333, 0.3574], ["Si", 0.5, 1.0, 0.3574], ["Si", 0.6667, 0.3333, 0.3574], ["Si", 0.8333, 0.6667, 0.3574], ["Si", 0.8333, 0.1667, 0.3574], ["C", 0.1667, 0.6667, 0.3444], ["C", 0.3333, 0.0, 0.3444], ["C", 0.1667, 0.1667, 0.3444], ["C", 0.3333, 0.5, 0.3444], ["C", 0.5, 0.8333, 0.3444], ["C", 0.5, 0.3333, 0.3444], ["C", 0.6667, 0.6667, 0.3444], ["C", 0.8333, 0.0, 0.3444], ["C", 0.6667, 0.1667, 0.3444], ["C", 0.8333, 0.5, 0.3444], ["C", 0.0, 0.8333, 0.3444], ["C", 0.0, 0.3333, 0.3444], ["H", 0.1667, 0.6667, 0.3224], ["H", 0.3333, 0.0, 0.3224], ["H", 0.1667, 0.1667, 0.3224], ["H", 0.3333, 0.5, 0.3224], ["H", 0.5, 0.8333, 0.3224], ["H", 0.5, 0.3333, 0.3224], ["H", 0.6667, 0.6667, 0.3224], ["H", 0.8333, 0.0, 0.3224], ["H", 0.6667, 0.1667, 0.3224], ["H", 0.8333, 0.5, 0.3224], ["H", 0.0, 0.8333, 0.3224], ["H", 0.0, 0.3333, 0.3224], ["Si", 0.0039, 0.5019, 0.9988], ["Si", 0.1667, 0.8335, 0.9995], ["Si", 0.0027, 0.0002, 0.9999], ["Si", 0.1703, 0.3347, 0.9995], ["Si", 0.3356, 0.6676, 0.0016], ["Si", 0.3314, 0.1625, 0.0007], ["Si", 0.5049, 0.5082, 0.0007], ["Si", 0.6717, 0.8373, 0.0019], ["Si", 0.4999, 0.9991, 0.001], ["Si", 0.6634, 0.3326, 0.9987], ["Si", 0.8373, 0.6667, 0.0003], ["Si", 0.8354, 0.169, 0.0002], ["C", 0.1682, 0.6678, 0.0126], ["C", 0.3333, 0.9983, 0.0133], ["C", 0.1676, 0.1675, 0.0129], ["C", 0.3355, 0.5015, 0.0135], ["C", 0.5017, 0.8336, 0.0136], ["C", 0.4985, 0.3352, 0.012], ["C", 0.6723, 0.6698, 0.0135], ["C", 0.8379, 0.004, 0.0129], ["C", 0.6674, 0.1675, 0.0132], ["C", 0.8345, 0.4979, 0.012], ["C", 0.0014, 0.8338, 0.0132], ["C", 0.003, 0.3354, 0.012], ["Si", 0.1665, 0.6668, 0.0518], ["Si", 0.3329, 0.9993, 0.052], ["Si", 0.1666, 0.1669, 0.0518], ["Si", 0.3334, 0.4998, 0.0521], ["Si", 0.5, 0.8333, 0.0523], ["Si", 0.4996, 0.3336, 0.0516], ["Si", 0.6679, 0.667, 0.0522], ["Si", 0.8346, 0.0009, 0.052], ["Si", 0.6668, 0.1671, 0.0519], ["Si", 0.8336, 0.499, 0.0514], ["Si", 0.0002, 0.8334, 0.0519], ["Si", 0.0005, 0.3339, 0.0515], ["C", 0.1667, 0.5, 0.0648], ["C", 0.3333, 0.8333, 0.0648], ["C", 0.1667, 1.0, 0.0648], ["C", 0.3333, 0.3333, 0.0648], ["C", 0.5, 0.6667, 0.0648], ["C", 0.5, 0.1667, 0.0648], ["C", 0.6667, 0.5, 0.0648], ["C", 0.8333, 0.8333, 0.0648], ["C", 0.6667, 1.0, 0.0648], ["C", 0.8333, 0.3333, 0.0648], ["C", 0.0, 0.6667, 0.0648], ["C", 0.0, 0.1667, 0.0648], ["Si", 0.1667, 0.5, 0.1038], ["Si", 0.3333, 0.8333, 0.1038], ["Si", 0.1667, 1.0, 0.1038], ["Si", 0.3333, 0.3333, 0.1038], ["Si", 0.5, 0.6667, 0.1038], ["Si", 0.5, 0.1667, 0.1038], ["Si", 0.6667, 0.5, 0.1038], ["Si", 0.8333, 0.8333, 0.1038], ["Si", 0.6667, 1.0, 0.1038], ["Si", 0.8333, 0.3333, 0.1038], ["Si", 0.0, 0.6667, 0.1038], ["Si", 0.0, 0.1667, 0.1038], ["C", 0.1667, 0.6667, 0.1169], ["C", 0.3333, 0.0, 0.1169], ["C", 0.1667, 0.1667, 0.1169], ["C", 0.3333, 0.5, 0.1169], ["C", 0.5, 0.8333, 0.1169], ["C", 0.5, 0.3333, 0.1169], ["C", 0.6667, 0.6667, 0.1169], ["C", 0.8333, 0.0, 0.1169], ["C", 0.6667, 0.1667, 0.1169], ["C", 0.8333, 0.5, 0.1169], ["C", 0.0, 0.8333, 0.1169], ["C", 0.0, 0.3333, 0.1169], ["Si", 0.1667, 0.6667, 0.1558], ["Si", 0.3333, 0.0, 0.1558], ["Si", 0.1667, 0.1667, 0.1558], ["Si", 0.3333, 0.5, 0.1558], ["Si", 0.5, 0.8333, 0.1558], ["Si", 0.5, 0.3333, 0.1558], ["Si", 0.6667, 0.6667, 0.1558], ["Si", 0.8333, 0.0, 0.1558], ["Si", 0.6667, 0.1667, 0.1558], ["Si", 0.8333, 0.5, 0.1558], ["Si", 0.0, 0.8333, 0.1558], ["Si", 0.0, 0.3333, 0.1558], ["C", 1.0, 0.5, 0.1686], ["C", 0.1667, 0.8333, 0.1686], ["C", 0.0, 0.0, 0.1686], ["C", 0.1667, 0.3333, 0.1686], ["C", 0.3333, 0.6667, 0.1686], ["C", 0.3333, 0.1667, 0.1686], ["C", 0.5, 0.5, 0.1686], ["C", 0.6667, 0.8333, 0.1686], ["C", 0.5, 1.0, 0.1686], ["C", 0.6667, 0.3333, 0.1686], ["C", 0.8333, 0.6667, 0.1686], ["C", 0.8333, 0.1667, 0.1686], ["Si", 1.0, 0.5, 0.2077], ["Si", 0.1667, 0.8333, 0.2077], ["Si", 0.0, 0.0, 0.2077], ["Si", 0.1667, 0.3333, 0.2077], ["Si", 0.3333, 0.6667, 0.2077], ["Si", 0.3333, 0.1667, 0.2077], ["Si", 0.5, 0.5, 0.2077], ["Si", 0.6667, 0.8333, 0.2077], ["Si", 0.5, 1.0, 0.2077], ["Si", 0.6667, 0.3333, 0.2077], ["Si", 0.8333, 0.6667, 0.2077], ["Si", 0.8333, 0.1667, 0.2077], ["C", 0.1667, 0.6667, 0.2207], ["C", 0.3333, 0.0, 0.2207], ["C", 0.1667, 0.1667, 0.2207], ["C", 0.3333, 0.5, 0.2207], ["C", 0.5, 0.8333, 0.2207], ["C", 0.5, 0.3333, 0.2207], ["C", 0.6667, 0.6667, 0.2207], ["C", 0.8333, 0.0, 0.2207], ["C", 0.6667, 0.1667, 0.2207], ["C", 0.8333, 0.5, 0.2207], ["C", 0.0, 0.8333, 0.2207], ["C", 0.0, 0.3333, 0.2207], ["H", 0.1667, 0.6667, 0.2428], ["H", 0.3333, 0.0, 0.2428], ["H", 0.1667, 0.1667, 0.2428], ["H", 0.3333, 0.5, 0.2428], ["H", 0.5, 0.8333, 0.2428], ["H", 0.5, 0.3333, 0.2428], ["H", 0.6667, 0.6667, 0.2428], ["H", 0.8333, 0.0, 0.2428], ["H", 0.6667, 0.1667, 0.2428], ["H", 0.8333, 0.5, 0.2428], ["H", 0.0, 0.8333, 0.2428], ["H", 0.0, 0.3333, 0.2428], ["N", 0.5545, 0.9521, 0.7105], ["O", 0.0246, 0.5183, 0.9643], ["O", 0.9438, 0.3943, 0.8766], ["O", 0.8506, 0.5202, 0.9154], ["Nb", 0.5182, 0.962, 0.6723], ["Dy", 0.6944, 0.019, 0.7951], ["O", 0.0181, 0.0013, 0.9662], ["Nb", 0.3656, 0.2289, 0.8495], ["O", 0.2058, 0.1614, 0.9193], ["O", 0.9175, 0.8465, 0.8241], ["N", 0.7102, 0.0286, 0.6585], ["Nb", 0.2988, 0.8053, 0.6202], ["O", 0.7443, 0.4234, 0.8366], ["O", 0.0257, 0.2113, 0.6438], ["N", 0.3723, 0.5287, 0.9182], ["O", 0.8256, 0.1541, 0.599], ["O", 0.1699, 0.0878, 0.8403], ["O", 0.3866, 0.3979, 0.8626], ["O", 0.652, 0.6425, 0.6486], ["O", 0.3262, 0.1971, 0.5992], ["Nb", 0.2838, 0.5647, 0.6671], ["Nb", 0.7114, 0.3213, 0.6872], ["O", 0.483, 0.8638, 0.816], ["O", 0.4606, 0.2747, 0.8147], ["O", 0.8029, 0.4168, 0.6552], ["O", 0.4972, 0.8421, 0.9219], ["Nb", 0.389, 0.4246, 0.7812], ["N", 0.6665, 0.707, 0.9153], ["O", 0.3311, 0.7943, 0.8682], ["O", 0.6658, 0.1776, 0.9118], ["Dy", 0.7123, 0.3545, 0.8836], ["O", 0.6587, 0.8195, 0.6003], ["O", 0.9907, 0.5091, 0.5992], ["Dy", 0.4077, 0.337, 0.9397], ["O", 0.8491, 0.6577, 0.9666], ["N", 0.1595, 0.8376, 0.6012], ["N", 0.3334, 0.4361, 0.6458], ["N", 0.4816, 0.7567, 0.6618], ["O", 0.7155, 0.6035, 0.8664], ["Nb", 0.6608, 0.1639, 0.949], ["O", 0.4653, 0.9663, 0.6], ["Nb", 0.8558, 0.0667, 0.6307], ["O", 0.7743, 0.0505, 0.7542], ["N", 0.5033, 0.5014, 0.5971], ["O", 0.9871, 0.0008, 0.5987], ["O", 0.3176, 0.1442, 0.9669], ["O", 0.5152, 0.5332, 0.9669], ["O", 0.4161, 0.5648, 0.8078], ["O", 0.6879, 0.228, 0.7899], ["O", 0.2074, 0.5043, 0.6993], ["O", 0.3132, 0.9818, 0.9183], ["Nb", 0.9731, 0.6505, 0.9389], ["O", 0.5259, 0.6981, 0.8616], ["O", 0.4807, 0.1822, 0.8681], ["Nb", 0.0568, 0.0726, 0.8082], ["O", 0.5459, 0.1692, 0.6753], ["O", 0.1573, 0.3216, 0.5975], ["Nb", 0.0324, 0.891, 0.6279], ["N", 0.0188, 0.6789, 0.8562], ["Nb", 0.8572, 0.6597, 0.8391], ["Nb", 0.7541, 0.0482, 0.7168], ["O", 0.5042, 0.9985, 0.9672], ["Nb", 0.8587, 0.5305, 0.6211], ["O", 0.8278, 0.1727, 0.9662], ["Nb", 0.5485, 0.7121, 0.9413], ["Nb", 0.5449, 0.5659, 0.8889], ["O", 0.817, 0.2512, 0.7056], ["O", 0.8415, 0.6713, 0.5978], ["Nb", 0.3352, 0.8324, 0.9056], ["O", 0.3416, 0.913, 0.6536], ["N", 0.1897, 0.3595, 0.964], ["Nb", 0.6587, 0.3714, 0.801], ["O", 0.1826, 0.6307, 0.6459], ["O", 0.9604, 0.6999, 0.6444], ["O", 0.2017, 0.5523, 0.842], ["O", 0.018, 0.8266, 0.9206], ["O", 0.2083, 0.2465, 0.7908], ["N", 0.7815, 0.6913, 0.7441], ["O", 0.0158, 0.9532, 0.7764], ["Nb", 0.6776, 0.7894, 0.6724], ["O", 0.8179, 0.5979, 0.7985], ["Nb", 0.6054, 0.545, 0.7321], ["Nb", 0.4023, 0.6946, 0.8351], ["O", 0.8152, 0.9275, 0.7012], ["Nb", 0.8345, 0.774, 0.7795], ["Nb", 0.5029, 0.6287, 0.6198], ["O", 0.6933, 0.8092, 0.789], ["Nb", 0.2156, 0.5103, 0.9418], ["O", 0.5529, 0.4065, 0.9047], ["O", 0.9104, 0.1071, 0.8141], ["O", 0.6969, 0.3759, 0.5998], ["O", 0.5894, 0.6494, 0.7022], ["O", 0.3399, 0.6645, 0.9668], ["O", 0.6539, 0.4202, 0.7119], ["Nb", 0.1532, 0.0009, 0.9396], ["O", 0.1565, 0.8311, 0.9657], ["N", 0.3524, 0.6694, 0.6013], ["N", 0.1654, 0.0571, 0.6444], ["N", 0.1594, 0.6445, 0.9139], ["Nb", 0.0961, 0.5727, 0.872], ["N", 0.643, 0.3161, 0.9633], ["O", 0.8602, 0.8991, 0.6461], ["Nb", 0.2281, 0.2528, 0.6268], ["N", 0.5681, 0.4342, 0.7714], ["O", 0.6746, 0.8402, 0.9684], ["O", 0.4018, 0.504, 0.7474]]}, "definitions": "The barrier for holes is the channel's valence edge less the insulator's, and that for electrons is the insulator's conduction edge less the channel's. By our own rule, the glass's valence edge passes over one filled level for every 20 anions, which in oxides usually puts it 0.2 to 0.7 eV under the highest, and with nitrogen can put it further. Its conduction edge passes over up to as many empty levels that are spread over fewer than ten atoms.", "run_times": ["r²SCAN and HSE06 on the channel's crystal in our DFT code (8 atoms): 8 s on 16 vCPUs (Intel Xeon).", "melt, quench and vibrations of the glass with PET-MAD, 6 runs (102 atoms): 1,479 to 1,631 s each on 4 vCPUs (AMD EPYC).", "r²SCAN relaxation of the glass in our DFT code, 6 runs (102 atoms): 227 to 1,073 s each on 16 vCPUs (AMD EPYC, Intel Xeon).", "levels of the glass in our DFT code, once with HSE06 and twice with dielectric-dependent PBE0, 6 runs (102 atoms): 293 to 530 s each on 16 vCPUs (AMD EPYC, Intel Xeon).", "melt and quench of the insulator on the channel with PET-MAD, 10 runs (274 atoms): 668 to 3,452 s each on 16 vCPUs (AMD EPYC, Intel Xeon).", "r²SCAN relaxation of the stack in our DFT code, 10 runs (370 atoms): 207 to 444 s each on 16 vCPUs (AMD EPYC, Intel Xeon)."]}